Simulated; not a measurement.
{"material": "amorphous LaScO₃ on Si", "family": "amorphous insulators on silicon, germanium and other cubic channels", "design": {"channel": "Si", "host": "La", "guest": "Sc", "share": 0.5, "nitrogen": 0}, "what": "one periodic stack of amorphous LaScO₃ and Si(001), with two interfaces", "formula": "La22Sc22O82Si88", "method": "A stack is periodic, with two abrupt interfaces on Si(001), and has no native oxide, interlayer, hydrogen or fixed charge. The insulator has just enough extra anions to take the electrons of the faces' cut bonds. The insulator was melted and quenched between the faces by the learned potential PET-MAD, with every mass set to 25 u, under restraints that keep the channel whole, its back bonds free of anions, the anions apart and the film unpolarised. Then r²SCAN relaxed it for up to about eight steps at one k-point, with the channel's inner planes held, and lined up the two sides by the potentials at their atoms. The insulator's edges are medians over 6 cells of the glass alone, which PET-MAD quenched and r²SCAN relaxed. They are from PBE0 with 1/ε∞ of exact exchange, in one snapshot of PET-MAD's zero-point and 300 K vibrations. The channel's edges are HSE06's at r²SCAN's lattice, with the valence edge raised as spin–orbit coupling raises r²SCAN's. The code is our DFT code, but for the channel's lattice and spin–orbit shift and the glass's ε∞, which are VASP's.", "check_against_measurements": {"summary": "This method failed its check, against internal photoemission from one group on 12 channels and photoemission from seven groups on silicon. Between channels, a change in the insulator's conduction edge over the channel's valence edge was 0.68 eV off (root mean square), where 0.5 was allowed and predicting no change gives 0.70. A change of insulator was 0.69 eV off for electrons, against 0.64, and 0.87 for holes, against 0.92. Without silica, both were about twice as far off as predicting no change. Against internal photoemission, the conduction edges of insulators other than silica lay 0.5 eV too low on silicon, on average, and 0.5 eV too high on germanium. Barriers for holes were 0.7 eV too high on average, and Al₂O₃'s and HfO₂'s on silicon 0.9 to 2.3 eV too high. Nine of the alloy channels weren't compared, SiGe among them. The channel's gap, which the barrier for electrons subtracts, is unchecked, as are the density, the permittivity and the bonds.", "properties": {}}, "caveats": ["The potential feels no long-range field, and it sets where the ions near the interface end up, and so the interface's dipole. Melting eight pairs again in r²SCAN moved their mean barriers by up to 0.7 eV, and the standard errors leave that out.", "A stack has a gap if r²SCAN gives it over 0.3 eV at its one k-point. The others are averaged in, and the mean is unsound if they are the majority.", "By our own rule, a cell is partly crystallised if its cations' strongest Bragg peak is over half a perfect crystal's. Glassy ones have 0.15 to 0.4 of it, and some lie between.", "The hybrid's gaps of these glasses can miss those of real films by about 2 eV either way. Silica's is 9.9 eV against a measured 8.9 (Afanas'ev and Stesmans, 2000)."], "against_photoemission": "In this design's mean, the insulator's conduction edge over the channel's valence edge is 0.22 eV below one group's measured value, and the barrier for holes is within 0.1 eV of what follows from that group's gap of the insulator.", "this_stack": {"electron_barrier_ev": 1.999, "hole_barrier_ev": 2.342, "r2scan_gap_at_one_k_point_ev": 1.12}, "mean_of_all_stacks": {"electron_barrier_ev": 1.762, "hole_barrier_ev": 2.578, "percent_with_a_gap": 100.0}, "partly_crystallised": false, "strongest_bragg_peak_of_the_cations": 0.239, "mean_atom_of_the_channel_faces": {"bonds_to_insulator_anions": 2.0, "bonds_to_insulator_cations": 0.0, "bonds_along_the_face": 0.0, "share_with_under_four_bonds": 0.0}, "largest_force_left_ev_angstrom": 0.091, "quench_ps": 13.8, "structure_from_learned_potential": {"lattice_angstrom": [[10.88, 0.0, 0.0], [0.0, 10.88, 0.0], [0.0, 0.0, 31.02]], "sites_fractional": [["Si", 0.0285, 0.0224, 0.436], ["Si", 0.2344, 0.2301, 0.4449], ["Si", 0.9754, 0.4785, 0.4412], ["Si", 0.2803, 0.771, 0.4347], ["Si", 0.4891, 0.984, 0.4364], ["Si", 0.7789, 0.2616, 0.4436], ["Si", 0.5262, 0.5254, 0.4455], ["Si", 0.7421, 0.726, 0.4418], ["Si", 0.129, 0.376, 0.3991], ["Si", 0.3765, 0.1298, 0.397], ["Si", 0.1307, 0.8751, 0.3938], ["Si", 0.3861, 0.6215, 0.3954], ["Si", 0.629, 0.3742, 0.4015], ["Si", 0.8817, 0.1287, 0.3947], ["Si", 0.6359, 0.8727, 0.3968], ["Si", 0.8744, 0.6188, 0.3952], ["Si", 0.0051, 0.2546, 0.3513], ["Si", 0.2537, 0.0041, 0.3508], ["Si", 0.9998, 0.7485, 0.3519], ["Si", 0.2516, 0.5004, 0.3528], ["Si", 0.5033, 0.2546, 0.3537], ["Si", 0.7535, 0.002, 0.3519], ["Si", 0.5053, 0.7527, 0.3513], ["Si", 0.7472, 0.4961, 0.3519], ["Si", 0.125, 0.125, 0.3069], ["Si", 0.375, 0.375, 0.3069], ["Si", 0.125, 0.625, 0.3069], ["Si", 0.375, 0.875, 0.3069], ["Si", 0.625, 0.125, 0.3069], ["Si", 0.875, 0.375, 0.3069], ["Si", 0.625, 0.625, 0.3069], ["Si", 0.875, 0.875, 0.3069], ["Si", 0.0, 0.0, 0.263], ["Si", 0.25, 0.25, 0.263], ["Si", 0.0, 0.5, 0.263], ["Si", 0.25, 0.75, 0.263], ["Si", 0.5, 0.0, 0.263], ["Si", 0.75, 0.25, 0.263], ["Si", 0.5, 0.5, 0.263], ["Si", 0.75, 0.75, 0.263], ["Si", 0.125, 0.375, 0.2192], ["Si", 0.375, 0.125, 0.2192], ["Si", 0.125, 0.875, 0.2192], ["Si", 0.375, 0.625, 0.2192], ["Si", 0.625, 0.375, 0.2192], ["Si", 0.875, 0.125, 0.2192], ["Si", 0.625, 0.875, 0.2192], ["Si", 0.875, 0.625, 0.2192], ["Si", 0.0, 0.25, 0.1754], ["Si", 0.25, 0.0, 0.1754], ["Si", 0.0, 0.75, 0.1754], ["Si", 0.25, 0.5, 0.1754], ["Si", 0.5, 0.25, 0.1754], ["Si", 0.75, 0.0, 0.1754], ["Si", 0.5, 0.75, 0.1754], ["Si", 0.75, 0.5, 0.1754], ["Si", 0.125, 0.125, 0.1315], ["Si", 0.375, 0.375, 0.1315], ["Si", 0.125, 0.625, 0.1315], ["Si", 0.375, 0.875, 0.1315], ["Si", 0.625, 0.125, 0.1315], ["Si", 0.875, 0.375, 0.1315], ["Si", 0.625, 0.625, 0.1315], ["Si", 0.875, 0.875, 0.1315], ["Si", 0.0043, 0.9951, 0.0873], ["Si", 0.2537, 0.2487, 0.0865], ["Si", 0.0049, 0.4961, 0.0864], ["Si", 0.2526, 0.7472, 0.0871], ["Si", 0.5022, 0.9981, 0.0863], ["Si", 0.7558, 0.2443, 0.087], ["Si", 0.5046, 0.4959, 0.0891], ["Si", 0.7513, 0.7488, 0.0896], ["Si", 0.1373, 0.3789, 0.0403], ["Si", 0.3785, 0.1213, 0.0416], ["Si", 0.1257, 0.8661, 0.0424], ["Si", 0.385, 0.6235, 0.0455], ["Si", 0.6285, 0.3696, 0.0455], ["Si", 0.886, 0.1231, 0.042], ["Si", 0.6312, 0.8702, 0.0438], ["Si", 0.8744, 0.6245, 0.0467], ["Si", 0.0385, 0.228, 0.9992], ["Si", 0.237, 0.0049, 0.9999], ["Si", 0.9827, 0.7523, 0.9995], ["Si", 0.2908, 0.4854, 0.9979], ["Si", 0.49, 0.2668, 0.9997], ["Si", 0.7798, 0.9696, 0.002], ["Si", 0.5298, 0.7221, 0.0006], ["Si", 0.7364, 0.5143, 0.0045], ["O", 0.7221, 0.0126, 0.9565], ["Sc", 0.9597, 0.3649, 0.8319], ["Sc", 0.344, 0.2579, 0.5564], ["O", 0.0058, 0.0678, 0.6097], ["La", 0.8506, 0.8722, 0.9001], ["O", 0.9011, 0.8084, 0.6885], ["O", 0.8102, 0.4928, 0.7062], ["O", 0.9451, 0.2016, 0.793], ["O", 0.2092, 0.4488, 0.6768], ["O", 0.0241, 0.541, 0.4856], ["O", 0.0735, 0.9086, 0.8847], ["O", 0.8478, 0.3846, 0.8852], ["O", 0.9759, 0.9696, 0.481], ["La", 0.2545, 0.469, 0.8326], ["La", 0.5091, 0.2387, 0.7572], ["Sc", 0.0809, 0.874, 0.7033], ["La", 0.5396, 0.512, 0.5767], ["O", 0.902, 0.8403, 0.8248], ["Sc", 0.7147, 0.5186, 0.8603], ["Sc", 0.3522, 0.0784, 0.8361], ["O", 0.0948, 0.4031, 0.781], ["Sc", 0.0723, 0.9111, 0.8113], ["O", 0.4634, 0.488, 0.4907], ["O", 0.2814, 0.5553, 0.9517], ["O", 0.9958, 0.2497, 0.6915], ["O", 0.7588, 0.0972, 0.5742], ["O", 0.4059, 0.2828, 0.8274], ["La", 0.2255, 0.7784, 0.9022], ["O", 0.0804, 0.8424, 0.6372], ["O", 0.9601, 0.9733, 0.7504], ["La", 0.9239, 0.4978, 0.5666], ["La", 0.7586, 0.0772, 0.8213], ["La", 0.4018, 0.5172, 0.7027], ["O", 0.6248, 0.6077, 0.9869], ["O", 0.748, 0.192, 0.4887], ["O", 0.2385, 0.7262, 0.483], ["O", 0.5273, 0.0251, 0.485], ["O", 0.8098, 0.7673, 0.4856], ["O", 0.6151, 0.5525, 0.6512], ["La", 0.5944, 0.1246, 0.635], ["Sc", 0.4512, 0.5837, 0.9217], ["La", 0.535, 0.8014, 0.6752], ["O", 0.1905, 0.9019, 0.7589], ["O", 0.2101, 0.0071, 0.6798], ["O", 0.1366, 0.7304, 0.8194], ["Sc", 0.1303, 0.2145, 0.7873], ["Sc", 0.4907, 0.2789, 0.8861], ["La", 0.3909, 0.8756, 0.532], ["O", 0.0493, 0.5261, 0.8653], ["O", 0.9975, 0.2744, 0.9519], ["O", 0.8833, 0.8647, 0.9854], ["O", 0.6551, 0.9161, 0.8719], ["O", 0.7333, 0.2897, 0.64], ["O", 0.8912, 0.0925, 0.8883], ["O", 0.9571, 0.2975, 0.5787], ["O", 0.7155, 0.1843, 0.7528], ["Sc", 0.2476, 0.7238, 0.763], ["Sc", 0.663, 0.4026, 0.6826], ["O", 0.4103, 0.8016, 0.742], ["O", 0.8127, 0.4589, 0.9648], ["La", 0.0221, 0.4953, 0.7175], ["O", 0.323, 0.4309, 0.57], ["O", 0.9028, 0.8657, 0.5661], ["O", 0.5392, 0.9833, 0.5721], ["O", 0.2846, 0.941, 0.9561], ["Sc", 0.1697, 0.9902, 0.6128], ["O", 0.3194, 0.5546, 0.7705], ["La", 0.2306, 0.235, 0.6722], ["Sc", 0.7237, 0.5626, 0.7616], ["Sc", 0.9549, 0.6561, 0.8253], ["La", 0.935, 0.1145, 0.5379], ["O", 0.2729, 0.2787, 0.4931], ["O", 0.7349, 0.5856, 0.5639], ["O", 0.4819, 0.0088, 0.6866], ["O", 0.1363, 0.1148, 0.9855], ["O", 0.0205, 0.6845, 0.9546], ["O", 0.5521, 0.2183, 0.9554], ["Sc", 0.9433, 0.5248, 0.9188], ["Sc", 0.891, 0.9123, 0.6313], ["O", 0.6887, 0.7134, 0.7219], ["Sc", 0.9002, 0.2119, 0.6348], ["O", 0.8316, 0.4826, 0.8098], ["O", 0.6374, 0.1877, 0.872], ["O", 0.1278, 0.1261, 0.4546], ["O", 0.2747, 0.1528, 0.6022], ["La", 0.2452, 0.5132, 0.5066], ["O", 0.4808, 0.3021, 0.6806], ["O", 0.1985, 0.906, 0.556], ["O", 0.4923, 0.708, 0.5566], ["O", 0.953, 0.5738, 0.6381], ["O", 0.3904, 0.3747, 0.9858], ["O", 0.8804, 0.3691, 0.4581], ["O", 0.6393, 0.6301, 0.8175], ["O", 0.126, 0.2859, 0.8521], ["La", 0.5372, 0.8195, 0.8106], ["O", 0.8364, 0.6426, 0.886], ["O", 0.3635, 0.6325, 0.872], ["O", 0.3684, 0.1418, 0.8978], ["O", 0.4523, 0.0356, 0.7853], ["O", 0.1727, 0.0657, 0.8256], ["O", 0.7245, 0.8042, 0.6298], ["O", 0.4799, 0.7571, 0.9522], ["La", 0.6995, 0.7977, 0.5542], ["O", 0.6942, 0.9197, 0.7782], ["Sc", 0.8302, 0.8269, 0.7506], ["La", 0.032, 0.7826, 0.5156], ["La", 0.507, 0.9844, 0.9228], ["Sc", 0.342, 0.9882, 0.7315], ["O", 0.6294, 0.6324, 0.4564], ["La", 0.1731, 0.645, 0.6306], ["Sc", 0.619, 0.1221, 0.5325], ["O", 0.1445, 0.6945, 0.7112], ["O", 0.5247, 0.2518, 0.5637], ["O", 0.9107, 0.6605, 0.7636], ["O", 0.5857, 0.4452, 0.7435], ["O", 0.1156, 0.6136, 0.5592], ["O", 0.5603, 0.4555, 0.8961], ["La", 0.7785, 0.2336, 0.9319], ["La", 0.1079, 0.1241, 0.8998], ["O", 0.3772, 0.6724, 0.6527], ["Sc", 0.8794, 0.1355, 0.728], ["Sc", 0.7966, 0.6543, 0.6653], ["O", 0.2757, 0.1837, 0.7442], ["O", 0.3823, 0.8779, 0.4493], ["O", 0.3825, 0.9086, 0.8647], ["O", 0.8202, 0.0629, 0.6686]]}, "structure_after_r2scan": {"lattice_angstrom": [[10.88, 0.0, 0.0], [0.0, 10.88, 0.0], [0.0, 0.0, 31.02]], "sites_fractional": [["Si", 0.0218, 0.0267, 0.434], ["Si", 0.2288, 0.2341, 0.4428], ["Si", 0.9694, 0.4783, 0.4388], ["Si", 0.2709, 0.7752, 0.433], ["Si", 0.4851, 0.982, 0.4353], ["Si", 0.7691, 0.2645, 0.4412], ["Si", 0.5161, 0.5289, 0.4431], ["Si", 0.7353, 0.726, 0.4397], ["Si", 0.1252, 0.3779, 0.3976], ["Si", 0.3747, 0.1315, 0.397], ["Si", 0.124, 0.8785, 0.3923], ["Si", 0.3787, 0.6256, 0.3941], ["Si", 0.6215, 0.377, 0.4003], ["Si", 0.8743, 0.1307, 0.3935], ["Si", 0.6318, 0.8734, 0.3957], ["Si", 0.8701, 0.6201, 0.3939], ["Si", 0.0027, 0.2535, 0.3507], ["Si", 0.253, 0.0045, 0.3504], ["Si", 0.9978, 0.7477, 0.351], ["Si", 0.2499, 0.5004, 0.3517], ["Si", 0.5015, 0.2535, 0.3527], ["Si", 0.7512, 0.0009, 0.351], ["Si", 0.5032, 0.7524, 0.3505], ["Si", 0.7448, 0.4952, 0.3512], ["Si", 0.125, 0.125, 0.3069], ["Si", 0.375, 0.375, 0.3069], ["Si", 0.125, 0.625, 0.3069], ["Si", 0.375, 0.875, 0.3069], ["Si", 0.625, 0.125, 0.3069], ["Si", 0.875, 0.375, 0.3069], ["Si", 0.625, 0.625, 0.3069], ["Si", 0.875, 0.875, 0.3069], ["Si", 0.0, 0.0, 0.263], ["Si", 0.25, 0.25, 0.263], ["Si", 0.0, 0.5, 0.263], ["Si", 0.25, 0.75, 0.263], ["Si", 0.5, 0.0, 0.263], ["Si", 0.75, 0.25, 0.263], ["Si", 0.5, 0.5, 0.263], ["Si", 0.75, 0.75, 0.263], ["Si", 0.125, 0.375, 0.2192], ["Si", 0.375, 0.125, 0.2192], ["Si", 0.125, 0.875, 0.2192], ["Si", 0.375, 0.625, 0.2192], ["Si", 0.625, 0.375, 0.2192], ["Si", 0.875, 0.125, 0.2192], ["Si", 0.625, 0.875, 0.2192], ["Si", 0.875, 0.625, 0.2192], ["Si", 0.0, 0.25, 0.1754], ["Si", 0.25, 0.0, 0.1754], ["Si", 0.0, 0.75, 0.1754], ["Si", 0.25, 0.5, 0.1754], ["Si", 0.5, 0.25, 0.1754], ["Si", 0.75, 0.0, 0.1754], ["Si", 0.5, 0.75, 0.1754], ["Si", 0.75, 0.5, 0.1754], ["Si", 0.125, 0.125, 0.1315], ["Si", 0.375, 0.375, 0.1315], ["Si", 0.125, 0.625, 0.1315], ["Si", 0.375, 0.875, 0.1315], ["Si", 0.625, 0.125, 0.1315], ["Si", 0.875, 0.375, 0.1315], ["Si", 0.625, 0.625, 0.1315], ["Si", 0.875, 0.875, 0.1315], ["Si", 0.0014, 0.9962, 0.0872], ["Si", 0.2508, 0.2504, 0.0862], ["Si", 0.0022, 0.4985, 0.0864], ["Si", 0.2498, 0.7492, 0.0866], ["Si", 0.4989, 0.0007, 0.0863], ["Si", 0.7517, 0.2474, 0.0868], ["Si", 0.5017, 0.498, 0.0887], ["Si", 0.7492, 0.7507, 0.0892], ["Si", 0.1294, 0.3782, 0.04], ["Si", 0.3733, 0.1223, 0.0408], ["Si", 0.1202, 0.8669, 0.0414], ["Si", 0.3801, 0.624, 0.0448], ["Si", 0.623, 0.3711, 0.0442], ["Si", 0.8784, 0.1226, 0.0426], ["Si", 0.6251, 0.8719, 0.0439], ["Si", 0.8718, 0.6262, 0.0459], ["Si", 0.0263, 0.2267, 0.9994], ["Si", 0.228, 0.0087, 0.9991], ["Si", 0.9729, 0.7582, 0.9976], ["Si", 0.2811, 0.4861, 0.9982], ["Si", 0.4808, 0.2698, 0.9984], ["Si", 0.7698, 0.9739, 0.0015], ["Si", 0.5245, 0.7245, 0.0], ["Si", 0.7309, 0.5181, 0.0041], ["O", 0.7097, 0.019, 0.9563], ["Sc", 0.9356, 0.376, 0.8294], ["Sc", 0.3251, 0.2663, 0.5553], ["O", 0.981, 0.0812, 0.608], ["La", 0.829, 0.8835, 0.8983], ["O", 0.8718, 0.821, 0.6861], ["O", 0.7844, 0.5055, 0.7037], ["O", 0.9211, 0.2131, 0.7899], ["O", 0.183, 0.4636, 0.6737], ["O", 0.0153, 0.5407, 0.4834], ["O", 0.0511, 0.9202, 0.8836], ["O", 0.8274, 0.3983, 0.8832], ["O", 0.9669, 0.9772, 0.4789], ["La", 0.2306, 0.4802, 0.8305], ["La", 0.4825, 0.2517, 0.7558], ["Sc", 0.0521, 0.8878, 0.7017], ["La", 0.5221, 0.5193, 0.5756], ["O", 0.8774, 0.8531, 0.8229], ["Sc", 0.6915, 0.5295, 0.8583], ["Sc", 0.3296, 0.0882, 0.8353], ["O", 0.0696, 0.4138, 0.7789], ["Sc", 0.048, 0.9237, 0.8095], ["O", 0.4496, 0.493, 0.4876], ["O", 0.2649, 0.5565, 0.9522], ["O", 0.9687, 0.2646, 0.6886], ["O", 0.7323, 0.0996, 0.5718], ["O", 0.3804, 0.2961, 0.8261], ["La", 0.2026, 0.7878, 0.9007], ["O", 0.0513, 0.8566, 0.6357], ["O", 0.9319, 0.9854, 0.7479], ["La", 0.903, 0.5066, 0.5645], ["La", 0.7359, 0.0894, 0.8185], ["La", 0.3762, 0.5308, 0.7004], ["O", 0.6243, 0.6155, 0.9862], ["O", 0.7311, 0.1991, 0.4864], ["O", 0.2228, 0.7342, 0.4808], ["O", 0.5259, 0.0172, 0.4841], ["O", 0.7998, 0.7694, 0.4838], ["O", 0.5904, 0.5633, 0.6493], ["La", 0.5665, 0.1365, 0.6335], ["Sc", 0.4306, 0.5918, 0.9214], ["La", 0.5097, 0.8147, 0.6739], ["O", 0.1631, 0.9155, 0.7569], ["O", 0.1826, 0.0198, 0.678], ["O", 0.1112, 0.7438, 0.8172], ["Sc", 0.1065, 0.2259, 0.7857], ["Sc", 0.4698, 0.2899, 0.8843], ["La", 0.3686, 0.8851, 0.5316], ["O", 0.0266, 0.5387, 0.8624], ["O", 0.9781, 0.2693, 0.9523], ["O", 0.873, 0.8697, 0.984], ["O", 0.6325, 0.929, 0.8703], ["O", 0.7058, 0.3047, 0.6361], ["O", 0.8696, 0.1048, 0.8848], ["O", 0.9292, 0.3059, 0.5751], ["O", 0.6892, 0.2001, 0.748], ["Sc", 0.2202, 0.7373, 0.7608], ["Sc", 0.6385, 0.4128, 0.6811], ["O", 0.3834, 0.8146, 0.7403], ["O", 0.8034, 0.4632, 0.9634], ["La", 0.9962, 0.5062, 0.7155], ["O", 0.306, 0.4393, 0.5687], ["O", 0.8804, 0.8804, 0.5634], ["O", 0.5051, 0.0026, 0.5712], ["O", 0.2737, 0.9456, 0.9547], ["Sc", 0.1447, 0.0026, 0.6118], ["O", 0.2902, 0.5672, 0.7678], ["La", 0.206, 0.2487, 0.67], ["Sc", 0.6974, 0.5745, 0.7598], ["Sc", 0.9302, 0.6694, 0.8231], ["La", 0.9109, 0.1184, 0.5363], ["O", 0.2622, 0.2833, 0.4913], ["O", 0.7151, 0.5978, 0.5615], ["O", 0.4535, 0.0215, 0.6845], ["O", 0.1277, 0.1179, 0.9845], ["O", 0.0069, 0.6945, 0.9514], ["O", 0.538, 0.2224, 0.953], ["Sc", 0.9224, 0.5387, 0.9162], ["Sc", 0.8635, 0.9259, 0.6291], ["O", 0.6622, 0.7248, 0.7198], ["Sc", 0.8732, 0.2254, 0.6323], ["O", 0.8054, 0.4919, 0.8071], ["O", 0.6168, 0.2047, 0.8675], ["O", 0.124, 0.1282, 0.4509], ["O", 0.2506, 0.1642, 0.6007], ["La", 0.2319, 0.5233, 0.5063], ["O", 0.4535, 0.3146, 0.6783], ["O", 0.1751, 0.9123, 0.5558], ["O", 0.4715, 0.7164, 0.5529], ["O", 0.9262, 0.5869, 0.6353], ["O", 0.3812, 0.3775, 0.9842], ["O", 0.8744, 0.3682, 0.4548], ["O", 0.616, 0.6424, 0.8158], ["O", 0.1019, 0.2966, 0.8501], ["La", 0.5128, 0.832, 0.8091], ["O", 0.814, 0.6551, 0.8836], ["O", 0.3391, 0.6399, 0.8722], ["O", 0.3489, 0.1516, 0.8967], ["O", 0.4275, 0.0487, 0.7837], ["O", 0.1503, 0.0768, 0.8239], ["O", 0.6979, 0.8171, 0.6266], ["O", 0.4725, 0.7614, 0.9518], ["La", 0.6784, 0.8087, 0.551], ["O", 0.6685, 0.9322, 0.7759], ["Sc", 0.8033, 0.838, 0.7481], ["La", 0.0159, 0.7909, 0.5155], ["La", 0.4878, 0.9925, 0.9219], ["Sc", 0.3156, 0.0016, 0.7297], ["O", 0.6225, 0.6324, 0.4535], ["La", 0.1466, 0.6604, 0.6294], ["Sc", 0.597, 0.1324, 0.5308], ["O", 0.1158, 0.7088, 0.7091], ["O", 0.5055, 0.2658, 0.5612], ["O", 0.8841, 0.6724, 0.7617], ["O", 0.5593, 0.4587, 0.7411], ["O", 0.0953, 0.6222, 0.5577], ["O", 0.5395, 0.4659, 0.8949], ["La", 0.7601, 0.2432, 0.9292], ["La", 0.0869, 0.1345, 0.8984], ["O", 0.3526, 0.6868, 0.6506], ["Sc", 0.8535, 0.1495, 0.7252], ["Sc", 0.7697, 0.665, 0.6621], ["O", 0.2507, 0.1961, 0.7419], ["O", 0.3756, 0.8791, 0.4471], ["O", 0.3598, 0.9175, 0.863], ["O", 0.7932, 0.0773, 0.6656]]}, "definitions": "The barrier for holes is the channel's valence edge less the insulator's, and that for electrons is the insulator's conduction edge less the channel's. By our own rule, the glass's valence edge passes over one filled level for every 20 anions, which in oxides usually puts it 0.2 to 0.7 eV under the highest, and with nitrogen can put it further. Its conduction edge passes over up to as many empty levels that are spread over fewer than ten atoms.", "run_times": ["r²SCAN and HSE06 on the channel's crystal in our DFT code (8 atoms): 26 s on 16 vCPUs (Intel Xeon).", "melt, quench and vibrations of the glass with PET-MAD, 6 runs (100 atoms): 2,043 to 2,118 s each on 4 vCPUs (AMD EPYC).", "r²SCAN relaxation of the glass in our DFT code, 6 runs (100 atoms): 109 to 695 s each on 16 vCPUs (AMD EPYC, Intel Xeon).", "levels of the glass in our DFT code, once with HSE06 and twice with dielectric-dependent PBE0, 6 runs (100 atoms): 292 to 590 s each on 16 vCPUs (AMD EPYC, Intel Xeon).", "melt and quench of the insulator on the channel with PET-MAD, 10 runs (214 atoms): 455 to 1,209 s each on 16 vCPUs (AMD EPYC, Intel Xeon).", "r²SCAN relaxation of the stack in our DFT code, 10 runs (214 atoms): 122 to 352 s each on 16 vCPUs (AMD EPYC, Intel Xeon)."]}